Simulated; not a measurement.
{"formula": "BaAuAlSn2", "space_group": "I4mm", "property": "relaxed structure and formation energy", "method": {"name": "r²SCAN", "program": "dft", "known_error": "On alloys and other crystals with few anions or none in our tests, it missed measured formation enthalpies by 0.05 eV per atom and volumes by 1.5% on average. Its competing phases and elements may have used any of our builds. Put on one zero, their energies agreed within 0.13 meV per atom in nine of ten, but about one magnetic run in fifty ended in another state."}, "notes": ["A learned potential took the relaxation's first steps, and DFT finished it. No distortion of lower symmetry was looked for, except any that an order of spins or orbitals brings, so the crystal may be unstable against one.", "The values with spin–orbit coupling rest on a further run, with no atom moved. All the others leave it out.", "The hull is built from a list of measured and predicted phases of these elements, in the same method. Most of those were relaxed by a learned potential and then loosely by DFT, which in a few left the potential's cell as it was.", "In our tests the cohesive energies of 22 transition metals missed by 0.4 eV per atom on average, and a compound carries its elements' errors in proportion.", "The states at the Fermi level are averaged over about 0.1 eV.", "The formation energy is relative to bcc Ba, fcc Au, fcc Al and grey Sn.", "Our list of phases has no other structure of this formula, so none was compared.", "r²SCAN puts grey tin, the reference for Sn, about 0.1 eV per atom too far below white tin, the metal (against the real difference in Mehl et al., arXiv:2010.07168). So a metal's formation energy can be about 0.1 eV too high for each Sn atom, as our fit to measured intermetallics also finds, with a wide scatter. That changes its energy above the hull only where elemental Sn is a competing phase."], "values": {"formation_energy_eV_per_atom": -0.572, "energy_above_hull_meV_per_atom": 51, "cohesive_energy_eV_per_atom": 3.69, "band_gap_eV": 0.0, "states_at_fermi_level_per_eV_per_atom": 0.35, "unenhanced_sommerfeld_coefficient_mJ_per_K2_per_mol_of_atoms": 0.82, "density_g_per_cm3": 7.55, "volume_Å3_per_atom": 26.33, "magnetic_order": "none", "formation_energy_with_spin_orbit_eV_per_atom": -0.58, "band_gap_with_spin_orbit_eV": 0.0, "states_at_fermi_level_with_spin_orbit_per_eV_per_atom": 0.33, "dimensions_of_bonding": 3, "is_polar": true, "nearest_neighbours_Å": {"Au–Al": 2.5, "Au–Sn": 2.87, "Ba–Al": 3.64}, "neighbours": {"Ba": "4 Al at 3.64 Å, 4 Au at 3.65 Å and 8 Sn (4 at 3.70 and 4 at 3.72 Å)", "Au": "1 Al at 2.50 Å, 4 Sn at 2.87 Å and 4 Ba at 3.65 Å", "Al": "1 Au at 2.50 Å, 4 Sn at 2.89 Å and 4 Ba at 3.64 Å", "Sn": "2 Au at 2.87 Å, 2 Al at 2.89 Å, 4 Sn at 3.42 Å and 4 Ba (2 at 3.70 and 2 at 3.72 Å) [distorted cuboctahedron]"}, "lowest_mixture_of_other_formulas": [{"formula": "BaAuSn2", "space_group": "Cmcm", "share_of_atoms": 0.4, "formation_energy_eV_per_atom": -0.675, "structure_is_by_analogy": true}, {"formula": "AuAl2", "space_group": "Fm-3m", "share_of_atoms": 0.3, "formation_energy_eV_per_atom": -0.483, "structure_is_from": "the Materials Project"}, {"formula": "BaSn2", "space_group": "P-3m1", "share_of_atoms": 0.3, "formation_energy_eV_per_atom": -0.696, "structure_is_from": "the Materials Project"}], "energy_above_that_mixture_meV_per_atom": 51}, "structure": {"cell": {"a": 4.838, "c": 11.248}, "sites": [["Ba", "2a", 0, 0, 0], ["Au", "2a", 0, 0, 0.3876], ["Al", "2a", 0, 0, 0.6099], ["Sn", "4b", 0, 0.5, 0.2508]], "relaxed_in": "r²SCAN", "before_relaxation": {"source": "a calculated one from the Open Quantum Materials Database", "space_group": "I4mm", "cell": {"a": 4.866, "c": 11.342}, "sites": [["Ba", "2a", 0, 0, 0], ["Au", "2a", 0, 0, 0.3875], ["Al", "2a", 0, 0, 0.6093], ["Sn", "4b", 0, 0.5, 0.2498]]}}, "notes_on_the_results": {"notes": ["No moments survive from a start with parallel spins."]}, "run_times": {"relaxation_and_ground_state": ["The learned potential PET-MAD, first guess at the structure, which DFT may not use (5 atoms): 11 s on 4 vCPUs (AMD EPYC).", "r²SCAN single point, 4 runs (5 atoms): from 7 s (256 k-points, light settings) to 16 s (600 k-points) on 4 vCPUs (AMD EPYC), summing to 42 s.", "r²SCAN relaxation, 2 runs (5 atoms, 5 steps): 14 s (288 k-points) and 26 s (600 k-points) on 4 vCPUs (AMD EPYC).", "r²SCAN single point with band energies (5 atoms, 400 k-points, bands at 153 k-points): 26 s on 4 vCPUs (AMD EPYC).", "r²SCAN single point with density of states (5 atoms, 147 k-points, 1,176-point k-mesh for the density of states): 15 s on 4 vCPUs (AMD EPYC).", "r²SCAN+SOC single point with density of states (5 atoms, 147 k-points, 1,176-point k-mesh for the density of states): 19 s on 16 vCPUs (AMD EPYC).", "Together these used 14 vCPU-minutes."]}}